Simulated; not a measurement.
{"formula": "Ni4N", "space_group": "Pm-3m", "property": "relaxed structure and formation energy", "method": {"name": "r²SCAN", "program": "dft", "known_error": "On magnetic metals in our tests, it missed measured formation enthalpies by 0.08 eV per atom and volumes by 2% on average. Its competing phases and elements may have used one too. Put on one zero, their energies agreed within 0.13 meV per atom in nine of ten, but about one magnetic run in fifty ended in another state."}, "notes": ["A learned potential took the relaxation's first steps, and DFT finished it. No distortion of lower symmetry was looked for, except any that an order of spins or orbitals brings, so the crystal may be unstable against one.", "The hull is built from a list of measured and predicted phases of these elements, in the same method. Most of those were relaxed by a learned potential and then loosely by DFT, which in a few left the potential's cell as it was.", "In our tests the cohesive energies of 22 transition metals missed by 0.4 eV per atom on average, and a compound carries its elements' errors in proportion.", "The states at the Fermi level are averaged over about 0.1 eV.", "A label such as Ni1 counts that element's sites, in the structure's order.", "The relaxed crystal is itself among the listed phases, one from the Materials Project.", "r²SCAN can give a metal moments that are too large, or that the real one lacks, and can choose the wrong order."], "caution": "Some of these results are doubtful; see the notes after them.", "structure": {"cell": {"a": 3.699}, "sites": [["Ni", "1a", 0, 0, 0], ["Ni", "3c", 0, 0.5, 0.5], ["N", "1b", 0.5, 0.5, 0.5]], "relaxed_in": "r²SCAN", "before_relaxation": {"source": "a calculated one from the Alexandria database", "space_group": "Pm-3m", "cell": {"a": 3.721}, "sites": [["Ni", "1a", 0, 0, 0], ["Ni", "3c", 0, 0.5, 0.5], ["N", "1b", 0.5, 0.5, 0.5]]}}, "values": {"formation_energy_eV_per_atom": 0.087, "energy_above_hull_meV_per_atom": 90, "cohesive_energy_eV_per_atom": 4.59, "band_gap_eV": 0.0, "states_at_fermi_level_per_eV_per_atom": 0.89, "unenhanced_sommerfeld_coefficient_mJ_per_K2_per_mol_of_atoms": 2.1, "density_g_per_cm3": 8.16, "volume_Å3_per_atom": 10.12, "magnetic_order": "ferrimagnetic", "kind_of_order_is_decided_in_this_method": false, "net_moment_μB_per_formula_unit": 0.84, "dimensions_of_bonding": 3, "is_polar": false, "nearest_neighbours_Å": {"Ni–N": 1.85, "Ni–Ni": 2.62}, "neighbours": {"Ni1": "12 Ni at 2.62 Å [cuboctahedron]", "Ni2": "2 N at 1.85 Å (180° apart) and 12 Ni at 2.62 Å", "N": "6 Ni at 1.85 Å [NNi₆ octahedron]"}, "lowest_mixture_of_other_formulas": [{"formula": "Ni", "share_of_atoms": 0.8}, {"formula": "N2", "space_group": "Pa-3", "share_of_atoms": 0.2, "formation_energy_eV_per_atom": -0.016, "structure_is_from": "the Materials Project"}], "energy_above_that_mixture_meV_per_atom": 90}, "notes_on_the_results": {"notes": ["The formation energy is relative to ferromagnetic fcc Ni and N₂ molecules.", "Learned potentials relaxed some other structures of this formula and put them higher, and DFT didn't calculate them, so one may still be lower.", "The magnetic order is undecided, since the runs disagree on how the lowest states rank.", "In its magnetic order, a distortion strains the crystal by up to 0.3% and shifts atoms by up to 0.02 Å, which is averaged out in the structure that is given."]}, "run_times": {"relaxation_and_ground_state": ["The learned potential PET-OMat, first guess at the structure, which DFT may not use (5 atoms): 8 s on 4 vCPUs (AMD EPYC).", "r²SCAN single point, 11 runs: from 4 s (5 atoms, 864 k-points, light settings) to 39 s (10 atoms, 1,024 k-points, spin-polarised) on 4 vCPUs, summing to 3.4 min.", "r²SCAN relaxation, 3 runs (spin-polarised): from 5 s (5 atoms, 686 k-points, 5 steps) to 42 s (10 atoms, 384 k-points, 5 steps) on 4 vCPUs, summing to 74 s.", "r²SCAN single point, 3 runs (5 atoms, 864 k-points, spin-polarised, light settings): 13 s to 2.8 min each on 4 vCPUs, summing to 5.3 min.", "r²SCAN single point with band energies (10 atoms, 1,024 k-points, bands at 205 k-points, spin-polarised): 54 s on 4 vCPUs (Intel Xeon 6975P-C).", "Together these used 44 vCPU-minutes."]}}